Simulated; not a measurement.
{"formula": "Sc5Zr3", "space_group": "Pmm2", "property": "Bader charges", "method": {"name": "r²SCAN, with Bader's analysis of the density", "program": "our DFT code", "known_error": "In our tests on over 100 crystals, our DFT code's and VASP's mean charges of an element differed by 0.01 e in the median, and by about 0.3 e at most, in perchlorates, where our DFT code's match a calculation with all the electrons."}, "notes": ["Sites are numbered by element in the order of the structure's list, and are given only where an element's atoms differ by 0.05 e or more.", "A Bader charge is not an oxidation state: in a salt it's usually smaller, and in an alloy it also counts how the atoms share the space.", "Our own script averages the atoms' charges, and gives any maximum of the density on a bond between two like atoms of a non-metal or metalloid to those atoms.", "Electrons between the atoms, as in an electride, count as an atom's unless the density has a maximum there.", "The remaining notes are on the crystal's structure and ground state.", "r²SCAN can give a metal moments that are too large, or that the real one lacks, and can choose the wrong order."], "structure": {"cell": {"a": 3.263, "b": 5.203, "c": 11.42}, "sites": [["Sc", "1a", 0, 0, 0], ["Sc", "1a", 0, 0, 0.4879], ["Sc", "1b", 0, 0.5, 0.6529], ["Sc", "1c", 0.5, 0, 0.743], ["Sc", "1d", 0.5, 0.5, 0.9096], ["Zr", "1b", 0, 0.5, 0.1617], ["Zr", "1c", 0.5, 0, 0.2401], ["Zr", "1d", 0.5, 0.5, 0.4044]], "relaxed_in": "r²SCAN", "starting_structure": "a calculated one from the Alexandria database"}, "values": {"mean_charges_e": {"Sc": 0.57, "Zr": -0.79}, "charges_of_unlike_sites_e": {"Sc1": 0.66, "Sc2": 0.97, "Sc3": 0.72, "Sc4": -0.25, "Sc5": 0.73, "Zr1": -0.63, "Zr2": -0.65, "Zr3": -1.1}, "mean_basin_volumes_Å3": {"Sc": 19.8, "Zr": 30.4}, "electrons_outside_the_atoms_per_formula_unit": 0.47}, "ground_state": {"method": "r²SCAN", "program": "our DFT code", "energy_above_hull_meV_per_atom": 17, "magnetic_order": "antiferromagnetic"}, "notes_on_the_results": {"notes": ["The density has maxima away from the nuclei, whose 0.47 electrons per formula unit belong to no atom."]}, "run_times": {"this_property": ["Our DFT code, r²SCAN single point with Bader charges (16 atoms, 256 k-points, spin-polarised): 1.9 min on 16 vCPUs (AMD EPYC)."]}}